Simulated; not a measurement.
{"formula": "CaBi2O(BO3)2", "space_group": "Pnma", "property": "electronic permittivity and Born charges", "method": {"name": "HSE06 perturbation theory, with the ions held, on the structure from r²SCAN+rVV10", "program": "dft", "known_error": "In our tests of HSE06 on 19 crystals without moments, the electronic permittivity was typically 2% from the measured one, and at worst 35% too low."}, "notes": ["Those differ slightly, which adds to the error of any difference between the runs, and can by itself fail a check.", "The indices and the reflectance, at normal incidence, hold well below the gap and above the vibrations, and the polarisability is by Clausius and Mossotti's relation. A single permittivity is a mean over directions, and the single index and the reflectance follow from the mean electronic permittivity. The principal indices are listed lowest first, and the birefringence is their spread.", "Tensors have x along a and y in the plane of a and b, and a Born tensor is that of the atom at its site's listed position, with a row for each direction of the field. An element's sites are numbered in the structure's order.", "The structure's stability wasn't tested in HSE06.", "The values leave out spin–orbit coupling.", "The remaining notes are on the crystal's structure and ground state.", "Without spin–orbit coupling, a wide gap in r²SCAN+rVV10 of an oxide of Bi is typically within about 10% of the measured edge of absorption.", "With spin–orbit coupling a gap in r²SCAN+rVV10 is usually too narrow, so it needn't be nearer the real one than the gap without."], "caution": "Some of these results are doubtful; see the notes after them.", "structure": {"cell": {"a": 8.856, "b": 12.453, "c": 5.443}, "sites": [["Ca", "4c", 0.168, 0.25, 0.0462], ["Bi", "8d", 0.1711, 0.589, 0.0611], ["B", "8d", 0.017, 0.1191, 0.5106], ["O", "4c", 0.366, 0.25, 0.4682], ["O", "8d", 0.0933, 0.1094, 0.2952], ["O", "8d", 0.1028, 0.1212, 0.7259], ["O", "8d", 0.1366, 0.6219, 0.4636]], "relaxed_in": "r²SCAN+rVV10", "starting_structure": "a calculated one from the Materials Project"}, "values": {"electronic_permittivity": 4.1, "refractive_index": 2.03, "principal_refractive_indices": [1.96, 2.008, 2.104], "birefringence": 0.144, "reflectance_below_the_gap": 0.115, "electronic_polarisability_Å3_per_formula_unit": 18.2, "electronic_permittivity_tensor": [[4.43, 0, 0], [0, 3.84, 0], [0, 0, 4.03]], "born_charges_e": [{"site": "Ca", "mean": 2.54, "tensor": [[2.34, 0, -0.1], [0, 2.67, 0], [-0.12, 0, 2.61]]}, {"site": "Bi", "mean": 4.29, "tensor": [[4.64, -0.09, -0.52], [-0.24, 4.08, -0.53], [-0.31, -0.16, 4.14]]}, {"site": "B", "mean": 1.97, "tensor": [[3.06, -0.02, -0.08], [-0.07, 0.63, 0.22], [-0.61, 0.15, 2.22]]}, {"site": "O1", "mean": -2.37, "tensor": [[-1.45, 0, 0], [0, -4.34, 0], [0.06, 0, -1.31]]}, {"site": "O2", "mean": -2.19, "tensor": [[-2.39, 0.16, 0.06], [0.12, -1.58, -0.21], [-0.13, -0.06, -2.6]]}, {"site": "O3", "mean": -2.1, "tensor": [[-3.13, 0.12, 0.2], [-0.04, -1.06, -0.12], [0.19, -0.1, -2.11]]}, {"site": "O4", "mean": -2.05, "tensor": [[-2.63, 0.06, 0.43], [-0.05, -1.23, 0.02], [0.38, -0.2, -2.3]]}]}, "ground_state": {"method": "r²SCAN+rVV10", "program": "dft", "energy_above_hull_meV_per_atom": 0, "magnetic_order": "none"}, "notes_on_the_results": {"notes": ["The field's k-mesh was a little too coarse. So HSE06's response is corrected by two thirds of the change that r²SCAN shows from that mesh to a converged one, since HSE06's electronic permittivity changed by about that share in our tests. Uncorrected, the mean electronic permittivity is 4.02.", "Light that passes straight through the layers has indices of 2.008 and 2.104, which differ by 0.096.", "The remaining notes are on the crystal's structure and ground state.", "The ground state's band edges weren't searched for again with spin–orbit coupling, so its gap with that may be too wide."]}, "run_times": {"this_property": ["HSE06 single point (48 atoms, 4 k-points): 33 s on 16 vCPUs (Intel Xeon).", "HSE06 DFPT permittivity and Born charges with their ground state (48 atoms, 4 k-points): 21 min on 16 vCPUs (Intel Xeon).", "r²SCAN DFPT permittivity and Born charges with their ground state (48 atoms, 4 k-points): 2.6 min on 16 vCPUs (Intel Xeon).", "r²SCAN DFPT permittivity and Born charges with their ground state (48 atoms, 24 k-points, further k-points of its own for the field's response): 2.5 min on 4 vCPUs (AMD EPYC 9R45).", "Together these used 6.7 vCPU-hours."]}}